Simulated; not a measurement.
{"formula": "Pa4AmO10", "space_group": "R-3m", "property": "electric field gradients and quadrupole couplings", "method": {"name": "r²SCAN", "program": "dft", "known_error": "In our tests on 74 crystals, none a known magnet or with a U, 83 quadrupole couplings lay typically 10% from the measured ones, but small ones can be far off, and in four salts with nearly degenerate d orbitals Fe's Mössbauer splittings were mostly 1.6 to 3 times too large."}, "notes": ["The gradients are for atoms at rest. Vzz is the tensor's principal value of largest size. A coupling is the size of eQVzz/h, for the isotope's tabulated quadrupole moment Q (Stone, IAEA, INDC(NDS)-0833, 2021). A site's number counts its element's sites in the structure's order.", "Spin–orbit coupling is left out, which can move the gradients at and beside Pa and Am. In our tests it moved some heavy elements' by next to nothing, and Bi's in Bi₂Se₃ by over half.", "The gradients are those of the magnetic state, whose order, uneven filling of the orbitals or slight distortion can give a site a gradient or an asymmetry that the structure's symmetry forbids. Where it makes a site's atoms differ, the largest is given. An NQR line leaves out the hyperfine field of that order, which would split it.", "The remaining notes are on the crystal's structure and ground state.", "Nearly all the compounds of Am from which the hull is built are copies of like elements' compounds, so a missing competing phase is likelier than usual.", "Few compounds of Pa have been made, so a missing competing phase is likelier than usual.", "A partly filled 5f shell has several states in r²SCAN, and a calculation can end in one that is up to 0.1 eV per atom above the lowest, with another gap and another ranking of the magnetic orders. In our tests against measurement, r²SCAN bound trivalent americium too weakly, by about 0.8 eV for each Am atom, and tetravalent by 0.4. So it can make americium divalent where it really isn't.", "r²SCAN can give a metal moments that are too large, or that the real one lacks, and can choose the wrong order."], "caution": "The crystal's structure or ground state is in some doubt; see the notes after the results.", "structure": {"cell": {"a": 3.876, "c": 47.001}, "sites": [["Pa", "6c", 0, 0, 0.2002], ["Pa", "6c", 0, 0, 0.3996], ["Am", "3a", 0, 0, 0], ["O", "6c", 0, 0, 0.0535], ["O", "6c", 0, 0, 0.1503], ["O", "6c", 0, 0, 0.2496], ["O", "6c", 0, 0, 0.354], ["O", "6c", 0, 0, 0.4507]], "relaxed_in": "r²SCAN", "starting_structure": "a guess, made by putting other elements into another crystal's structure, with its cell estimated from like compounds, by learned potentials and a fit to DFT's volumes"}, "values": {"sites": {"Pa1": {"Vzz_1e21_V_per_m2": null}, "Pa2": {"Vzz_1e21_V_per_m2": null}, "Am": {"Vzz_1e21_V_per_m2": null}, "O1": {"Vzz_1e21_V_per_m2": -0.61, "asymmetry": 0.0, "Vzz_axis": "along c (towards a neighbouring Am)", "isotope": "17O", "quadrupole_coupling_size_MHz": 0.38, "highest_NQR_line_MHz": 0.114}, "O2": {"Vzz_1e21_V_per_m2": -0.04, "asymmetry": 0.0, "Vzz_axis": "along c (towards a neighbouring Pa)", "isotope": "17O", "quadrupole_coupling_size_MHz": 0.027, "highest_NQR_line_MHz": 0.008}, "O3": {"Vzz_1e21_V_per_m2": 0.48, "asymmetry": 0.0, "Vzz_axis": "along c (towards a neighbouring Pa)", "isotope": "17O", "quadrupole_coupling_size_MHz": 0.298, "highest_NQR_line_MHz": 0.089}, "O4": {"Vzz_1e21_V_per_m2": -0.65, "asymmetry": 0.0, "Vzz_axis": "along c (towards a neighbouring Pa)", "isotope": "17O", "quadrupole_coupling_size_MHz": 0.401, "highest_NQR_line_MHz": 0.12}, "O5": {"Vzz_1e21_V_per_m2": 0.06, "asymmetry": 0.0, "Vzz_axis": "along c (towards a neighbouring Pa)", "isotope": "17O", "quadrupole_coupling_size_MHz": 0.039, "highest_NQR_line_MHz": 0.012}}}, "ground_state": {"method": "r²SCAN", "program": "dft", "energy_above_hull_meV_per_atom": 21, "magnetic_order": "ferrimagnetic", "kind_of_order_is_decided_in_this_method": false}, "notes_on_the_results": {"notes": ["In 10²¹ V/m², Vzz comes out as −5.41 (asymmetry 0.00) at Pa1, −6.4 (asymmetry 0.00) at Pa2 and +9.13 (asymmetry 0.00) at Am. That isn't given as a value, since the f shell may be partly filled, and this calculation can't be relied on for which of its orbitals are filled.", "By Löwdin's projections, O1's p orbital along the axis of Vzz holds 1.62 electrons, and the two across it 1.59 each on average; O3's p orbital along the axis of Vzz holds 1.59 electrons, and the two across it 1.60 each on average; O4's p orbital along the axis of Vzz holds 1.59 electrons, and the two across it 1.61 each on average. These counts move charge from anions to cations, so they compare only between sites with like neighbours, and to about 0.03 electron. In our tests an imbalance of under 0.2 electron followed the gradient poorly.", "The remaining notes are on the crystal's structure and ground state.", "The crystal lies 21 meV per atom above another structure of this formula, one built by analogy in space group I4/m.", "The ground state's moments on protactinium and americium are the spins alone, without the orbital moments that spin–orbit coupling brings. The real moments on protactinium and americium, and their order, may be quite different, or they may vanish.", "The magnetic order is undecided, since the lowest states are too close to rank with confidence.", "r²SCAN puts the filled 5f levels of protactinium and americium too high and the empty ones too low, which can close a gap, and then makes its magnetic order unreliable. Such salts are usually insulators, so the real crystal may well have a gap.", "Spin–orbit coupling takes the ground state's density of states at the Fermi level from 0.50 to 0.78 per eV per atom. So large a change may come from a sharp peak, and is then unreliable."]}, "run_times": {"this_property": ["r²SCAN single point with electric field gradients, 2 runs (15 atoms, spin-polarised): 53 s (578 k-points) and 75 s (1,024 k-points) on 16 vCPUs (Intel Xeon).", "r²SCAN single point (15 atoms, 800 k-points, spin-polarised): 82 s on 16 vCPUs (Intel Xeon).", "Together these used 56 vCPU-minutes."]}}